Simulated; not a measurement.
{"formula": "Tl3Co2Cl8", "space_group": "C2/m", "property": "Bader charges", "method": {"name": "r²SCAN+U+rVV10 (U = 2.3 eV on Co), with Bader's analysis of the density", "program": "our DFT code", "known_error": "In our tests on over 100 crystals, our DFT code's and VASP's mean charges of an element differed by 0.01 e in the median, and by about 0.3 e at most, in perchlorates, where our DFT code's match a calculation with all the electrons."}, "notes": ["A Bader charge is not an oxidation state: in a salt it's usually smaller, and in an alloy it also counts how the atoms share the space.", "Our own script averages the atoms' charges, and gives any maximum of the density on a bond between two like atoms of a non-metal or metalloid to those atoms.", "Electrons between the atoms, as in an electride, count as an atom's unless the density has a maximum there.", "The values leave out spin–orbit coupling.", "The remaining notes are on the crystal's structure and ground state.", "r²SCAN+U+rVV10 can choose the wrong magnetic order, or give one to a crystal that really has none.", "With a U, an order of the d orbitals can distort a crystal far more than it really does."], "caution": "The crystal's structure or ground state is in some doubt; see the notes after the results.", "structure": {"cell": {"a": 12.123, "b": 7.029, "c": 9.646, "beta": 119.06}, "sites": [["Tl", "2a", 0, 0, 0], ["Tl", "4i", 0.2219, 0, 0.6122], ["Co", "4i", 0.403, 0, 0.2116], ["Cl", "4i", 0.2741, 0, 0.3143], ["Cl", "4i", 0.2767, 0, 0.9506], ["Cl", "8j", 0.0306, 0.2482, 0.2962]], "relaxed_in": "r²SCAN+U+rVV10 (U = 2.3 eV on Co)", "starting_structure": "a calculated one from the Alexandria database"}, "values": {"mean_charges_e": {"Tl": 0.82, "Co": 1.28, "Cl": -0.63}, "mean_basin_volumes_Å3": {"Tl": 30.7, "Co": 12.0, "Cl": 30.3}}, "ground_state": {"method": "r²SCAN+U+rVV10", "program": "our DFT code", "energy_above_hull_meV_per_atom": 105, "magnetic_order": "antiferromagnetic"}, "notes_on_the_results": {"notes": ["The remaining notes are on the crystal's structure and ground state.", "The crystal's relaxation began in space group R-3m with 13 atoms in the primitive cell, and didn't keep that symmetry.", "The ground state's Fermi level lies about 0.2 eV below a gap of about 2.7 eV, with 2 holes between them for every 26 atoms.", "The crystal comes out as a metal with its U, which suits insulators: a U favours moments, and an order of charges or orbitals that would open a gap can be missed."]}, "run_times": {"this_property": ["Our DFT code, r²SCAN+U+rVV10 single point with Bader charges (26 atoms, 144 k-points, spin-polarised): 2.5 min on 16 vCPUs (Intel Xeon)."]}}